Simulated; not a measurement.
{"formula": "Cu2Co(AsO4)2", "space_group": "P-1", "property": "refractive index and optical absorption", "method": {"name": "r²SCAN+U by independent particles, moved to HSE06's gap, without excitons, local fields, phonons or spin–orbit coupling", "program": "dft", "known_error": "We have no test on magnets, and in our tests on 54 other crystals with direct gaps over 1.2 eV, it missed the refractive index measured below the gap by 3% on average."}, "notes": ["The onsets share the error of HSE06's gap. In our tests on 44 magnetic insulators of 3d metals, HSE06 missed the measured gap, mostly an edge of absorption, by 0.7 eV on average, and was usually too wide.", "The remaining notes are on the crystal's structure and ground state.", "r²SCAN binds monovalent Cu in oxides too weakly against divalent Cu and the metal, by about 0.1 eV for each Cu atom in our test against measurement. So it makes Cu₂O unstable against CuO and Cu, though the real one is stable.", "r²SCAN+U can choose the wrong magnetic order, or give one to a crystal that really has none."], "caution": "Some of these results are doubtful; see the notes after them.", "values": {"refractive_index_at_long_wavelengths": 1.9, "electronic_permittivity": 3.6, "refractive_index_at_589_nm": 1.95, "refractive_index_at_589_nm_by_polarisation": {"at 36° from b": 1.85, "at 35° from c": 1.95, "at 44° from a": 2.04}, "birefringence_at_long_wavelengths": 0.151, "birefringence_at_589_nm": 0.187, "abbe_number": 22, "onset_of_direct_absorption_at_1_per_μm_eV": 3.61, "onset_above_band_gap_eV": 0.2, "onset_of_direct_absorption_at_10_per_μm_eV": 3.83, "direct_absorption_at_589_nm_per_μm": 0, "efficiency_of_an_ideal_solar_cell_0.5_μm_thick_by_direct_absorption_percent": 0.8}, "structure": {"cell": {"a": 5.092, "b": 5.475, "c": 6.331, "alpha": 71.43, "beta": 85.58, "gamma": 67.75}, "sites": [["Cu", "2i", 0.2697, 0.2049, 0.3281], ["Co", "1a", 0, 0, 0], ["As", "2i", 0.3589, 0.3554, 0.7798], ["O", "2i", 0.1377, 0.6747, 0.6427], ["O", "2i", 0.2232, 0.2166, 0.0252], ["O", "2i", 0.3194, 0.6452, 0.1757], ["O", "2i", 0.3681, 0.1272, 0.64]], "relaxed_in": "r²SCAN+U (U = 2.3 eV on Co)", "starting_structure": "a calculated one from the Open Quantum Materials Database"}, "ground_state": {"method": "r²SCAN+U", "program": "dft", "energy_above_hull_meV_per_atom": 32, "magnetic_order": "antiferromagnetic"}, "notes_on_the_results": {"notes": ["Every transition is moved up by 2.18 eV, which makes the least direct gap 3.56 eV, as in HSE06. The band gap in HSE06 is 3.41 eV, and without phonons nothing is absorbed between the two.", "The transition across r²SCAN+U's least direct gap is forbidden or nearly so: its Kane energy 2|p|²/m is under 0.01 eV. No transition at that point up to 3.0 eV higher has a mean Kane energy of 1 eV.", "Some polarisation reaches 1 per μm at 3.58 eV, and at 3.71 eV all of them do, a spread of 0.14 eV. The first polarisation lies nearly perpendicular to the bc plane and the last at 36° from c, 79° apart.", "Up to 11 eV, the mean ε₂, smoothed, has peaks of 2.3 at 4.3 eV and 2.3 at 8.0 eV.", "The shift exceeds the gap that it corrects, so the strength of the absorption near the edge is uncertain. Where that absorption is strong, the index is uncertain too, even at long wavelengths. In a magnet one shift for all transitions is crude, and those within an ion's own shell, which colour many such crystals, are missing.", "The remaining notes are on the crystal's structure and ground state.", "The crystal has moments on Cu, which has no U, and in our tests on such compounds the gap in r²SCAN+U was typically a third of HSE06's."]}, "run_times": {"this_property": ["HSE06 single point with band energies (26 atoms, 24 k-points, bands at 7 k-points, spin-polarised): 1.9 min on 16 vCPUs (AMD EPYC).", "r²SCAN+U single point with independent-particle optics, 2 runs (26 atoms, 160 k-points, spin-polarised): 2.1 min (1 k-point for the optics, 43 empty bands) and 25 min (81 empty bands) on 16 vCPUs (AMD EPYC).", "Together these used 7.8 vCPU-hours."]}}